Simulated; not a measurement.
{"formula": "Ca2Ni4PtGe3", "space_group": "P-4m2", "property": "Bader charges", "method": {"name": "r²SCAN, with Bader's analysis of the density", "program": "our DFT code", "known_error": "In our tests on over 100 crystals, our DFT code's and VASP's mean charges of an element differed by 0.01 e in the median, and by about 0.3 e at most, in perchlorates, where our DFT code's match a calculation with all the electrons."}, "notes": ["Sites are numbered by element in the order of the structure's list, and are given only where an element's atoms differ by 0.05 e or more.", "A Bader charge is not an oxidation state: in a salt it's usually smaller, and in an alloy it also counts how the atoms share the space.", "Our own script averages the atoms' charges, and gives any maximum of the density on a bond between two like atoms of a non-metal or metalloid to those atoms.", "Electrons between the atoms, as in an electride, count as an atom's unless the density has a maximum there.", "The values leave out spin–orbit coupling."], "structure": {"cell": {"a": 4.05, "c": 9.879}, "sites": [["Ca", "2g", 0, 0.5, 0.2502], ["Ni", "1a", 0, 0, 0], ["Ni", "1b", 0.5, 0.5, 0], ["Ni", "2g", 0, 0.5, 0.6412], ["Pt", "1c", 0.5, 0.5, 0.5], ["Ge", "1d", 0, 0, 0.5], ["Ge", "2g", 0, 0.5, 0.8766]], "relaxed_in": "r²SCAN", "starting_structure": "a calculated one from the Alexandria database"}, "values": {"mean_charges_e": {"Ca": 1.41, "Ni": -0.29, "Pt": -0.91, "Ge": -0.25}, "charges_of_unlike_sites_e": {"Ge1": -0.02, "Ge2": -0.36}, "mean_basin_volumes_Å3": {"Ca": 12.8, "Ni": 14.8, "Pt": 21.9, "Ge": 18.5}}, "ground_state": {"method": "r²SCAN", "program": "our DFT code", "energy_above_hull_meV_per_atom": 89, "magnetic_order": "none"}, "run_times": {"this_property": ["Our DFT code, r²SCAN single point with Bader charges (10 atoms, 576 k-points): 1.8 min on 4 vCPUs (Intel Xeon)."]}}